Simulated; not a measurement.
{"formula": "Sr3PdGa2", "space_group": "Pnma", "property": "magnetic ground state among collinear orders", "method": {"name": "r²SCAN", "program": "dft", "known_error": "On metals with no moment on V to Ni or in an f shell in our tests, it told rightly whether a magnet has a net moment or is an antiferromagnet in 4 of 7, gave moments to 7 of 18 that have no magnetic order, and made weak magnets' moments several times too large. Its competing phases and elements may have used any of our builds. Put on one zero, their energies agreed within 0.13 meV per atom in nine of ten, but about one magnetic run in fifty ended in another state."}, "notes": ["The moments are spins alone, and a site's is that within a sphere whose radius is about 0.4 of its atom's shortest bond.", "A label such as Ga2 counts that element's sites, in the structure's order.", "The polarisation is averaged over about 0.1 eV.", "This is the lowest state found from two collinear starts."], "caution": "Some of these results are doubtful; see the notes after them.", "structure": {"cell": {"a": 12.715, "b": 4.446, "c": 13.109}, "sites": [["Sr", "4c", 0.0632, 0.25, 0.1202], ["Sr", "4c", 0.2051, 0.25, 0.7999], ["Sr", "4c", 0.3874, 0.25, 0.0529], ["Pd", "4c", 0.1229, 0.25, 0.3657], ["Ga", "4c", 0.2908, 0.25, 0.4852], ["Ga", "4c", 0.4601, 0.25, 0.8096]], "relaxed_in": "r²SCAN", "starting_structure": "a calculated one from the Alexandria database"}, "values": {"magnetic_order": "ferromagnetic", "kind_of_order_is_decided_in_this_method": false, "net_moment_μB_per_formula_unit": 0.22, "magnetisation_T": 0.014, "site_moments_μB": {"Ga2": 0.03}, "spin_polarisation_at_fermi_level_percent": 2}, "ground_state": {"method": "r²SCAN", "program": "dft", "energy_above_hull_meV_per_atom": 56}, "notes_on_the_results": {"notes": ["The magnetic order is undecided, since no order with opposed spins was tried. The values are for parallel spins. DFT often gives a metal weak moments that the real one lacks, so this one's may not be real."]}}